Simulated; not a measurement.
{"formula": "FeMoO4", "space_group": "C2/m", "property": "surface energy and band edges", "of": {"face": "(1 1 0)", "termination": "half a plane of O, with half a plane of O at 0.16 Å and Mo at 1.71 Å beneath it as cut"}, "method": {"name": "r²SCAN+U (U = 2.5 eV on Fe and 2.7 eV on Mo) on a slab", "program": "dft"}, "notes": ["The cut isn't flat, but goes round some atoms.", "The cut breaks 8.2 Fe–O (2.05 to 2.08 Å) bonds per nm², for the two new faces together.", "In the slab, the orbitals that have a U started from the crystal's own filling. The free atoms were slightly shaken. The outer ions' other fillings weren't searched, and one may lie lower.", "The slab is bare and stoichiometric. A learned potential (PET-OMat) chose its cut and starting positions, from which r²SCAN+U relaxed it.", "The remaining notes are on the crystal's structure and ground state.", "In our tests on oxides, the gap in r²SCAN with a U missed measured ones by 0.5 eV on average, and was about as often too wide as too narrow.", "r²SCAN+U can choose the wrong magnetic order, or give one to a crystal that really has none."], "caution": "Some of these results are doubtful; see the notes after them.", "values": {"surface_energy_J_per_m2": null, "ionisation_energy_eV": null, "electron_affinity_eV": null}, "structure": {"cell": {"a": 10.35, "b": 9.374, "c": 7.111, "beta": 106.38}, "sites": [["Fe", "4g", 0, 0.1822, 0], ["Fe", "4i", 0.2042, 0, 0.3569], ["Mo", "4h", 0, 0.2483, 0.5], ["Mo", "4i", 0.2669, 0, 0.8995], ["O", "4i", 0.1406, 0, 0.0371], ["O", "4i", 0.1934, 0, 0.6436], ["O", "8j", 0.0428, 0.153, 0.3041], ["O", "8j", 0.1365, 0.3461, 0.0367], ["O", "8j", 0.139, 0.3549, 0.6068]], "relaxed_in": "r²SCAN+U (U = 2.5 eV on Fe and 2.7 eV on Mo)", "starting_structure": "a calculated one from the Materials Project", "slab": {"atoms": 96, "thickness_A": 13.6, "surface_cell": {"a": 8.86, "b": 10.96, "gamma": 88.9}}}, "ground_state": {"method": "r²SCAN+U", "program": "dft", "energy_above_hull_meV_per_atom": 19, "magnetic_order": "antiferromagnetic"}, "notes_on_the_results": {"notes": ["The slab, or the cell that it's set against, may not have kept the crystal's state of spins and orbitals. So its figures are unreliable, and none is given as a value.", "The remaining notes are on the crystal's structure and ground state.", "Another structure of this formula, one built by analogy with a form of MnMoO₄, in space group P2/c, lies 11 meV per atom below the crystal."], "on_the_method": {"known_error": "None applies, since it gives no value."}}, "run_times": {"this_property": ["The learned potential PET-OMat, first guess at the structure, which DFT may not use (48 atoms): 15 s on 4 vCPUs (AMD EPYC).", "The learned potential PET-OMat, screening and relaxations of candidate slabs, 5 runs: from 7 s (at most 96 atoms) to 14 min (at most 200 atoms, 6 faces) on 16 vCPUs (AMD EPYC), summing to 36 min.", "r²SCAN+U relaxation in a fixed cell, 8 runs (spin-polarised): from 4.2 min (48 atoms, 24 k-points, 9 steps) to 28 min (144 atoms, 4 k-points, cell with vacuum, 12 steps) on 16 vCPUs (AMD EPYC), summing to 95 min.", "r²SCAN+U single point, 9 runs (spin-polarised): from 28 s (48 atoms, 24 k-points) to 8.2 min (144 atoms, 6 k-points, cell with vacuum) on 16 vCPUs (AMD EPYC), summing to 24 min.", "r²SCAN+U single point with band energies, 2 runs (spin-polarised): 21 s (48 atoms, 16 k-points, bands at 1 k-point) and 10 min (144 atoms, 6 k-points, bands at 14 k-points, cell with vacuum) on 16 vCPUs (AMD EPYC).", "HSE06 single point with band energies, 2 runs (48 atoms, 16 k-points, bands at 2 k-points, spin-polarised): 2.0 to 2.2 min each on 32 vCPUs (AMD EPYC).", "PBEsol+U single point (48 atoms, 6 k-points, spin-polarised): 23 s on 4 vCPUs (AMD EPYC).", "PBEsol+U single point (48 atoms, 6 k-points, spin-polarised): 12 s on 16 vCPUs (AMD EPYC).", "PBEsol+U search for the lowest filling of the orbitals (48 atoms, 6 k-points, spin-polarised, light settings): 97 s on one H100 GPU.", "Together these used 47 vCPU-hours and 97 s of an H100.", "These runs were for 4 cuts of its faces together."]}}